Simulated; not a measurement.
{"formula": "CuCdVO4", "space_group": "Cmcm", "property": "Raman spectrum", "method": {"name": "harmonic modes at Γ, from force constants, Born charges and Raman tensors by perturbation theory in r²SCAN, with Placzek's formula for a powder's areas at 532 nm and 300 K, off resonance", "program": "The DFT code, with our own scripts for the modes, their symmetries and their areas", "known_error": "In our tests on 40 insulators, half of 110 measured Raman lines were met within 1.4%, and nine in ten within 7%; the line of largest area was the one that is measured strongest in 8 of 10 crystals (whose spectra we took from memory), and no efficiency was set against a measured one."}, "notes": ["Strongest means of largest area. Widths aren't calculated, and a narrow line may stand taller.", "Only a few kinds of bond are examined in naming a mode's motion, so it may also stretch others.", "The remaining notes are on the crystal's structure and ground state.", "r²SCAN binds monovalent Cu in oxides too weakly against divalent Cu and the metal, by about 0.1 eV for each Cu atom in our test against measurement. So it makes Cu₂O unstable against CuO and Cu, though the real one is stable.", "r²SCAN puts Cu's and Ag's filled d levels too high, so such a compound's gap is typically 0.8 to 1.5 eV too narrow, and can close."], "caution": "Some of these results are doubtful; see the notes after them.", "values": {"lines_allowed_by_symmetry": 18, "strongest_line_cm-1": 822, "strongest_line_percent_of_area": 59, "strongest_line_efficiency_1e-9_per_cm_per_sr": 8200, "total_efficiency_1e-9_per_cm_per_sr": 14000, "lines": [{"frequency_cm-1": 53, "symmetry": "B1g", "area_percent_of_strongest": 15, "kinetic_energy_and_motion": "Cu 95%"}, {"frequency_cm-1": 74, "symmetry": "B3g", "area_percent_of_strongest": "<1", "kinetic_energy_and_motion": "Cu 58%, O 24%, V 18%"}, {"frequency_cm-1": 76, "symmetry": "Ag", "area_percent_of_strongest": 15, "kinetic_energy_and_motion": "Cu 99%"}, {"frequency_cm-1": 135, "symmetry": "B1g", "area_percent_of_strongest": 1, "kinetic_energy_and_motion": "O 95%"}, {"frequency_cm-1": 164, "symmetry": "Ag", "area_percent_of_strongest": 5, "kinetic_energy_and_motion": "O 51%, V 48%"}, {"frequency_cm-1": 165, "symmetry": "B1g", "area_percent_of_strongest": "<1", "kinetic_energy_and_motion": "V 50%, O 48%"}, {"frequency_cm-1": 229, "symmetry": "B2g", "area_percent_of_strongest": "<1", "kinetic_energy_and_motion": "O 100%"}, {"frequency_cm-1": 264, "symmetry": "B3g", "area_percent_of_strongest": "<1", "kinetic_energy_and_motion": "O 51%, V 40%"}, {"frequency_cm-1": 308, "symmetry": "Ag", "area_percent_of_strongest": 13, "kinetic_energy_and_motion": "O 95%"}, {"frequency_cm-1": 326, "symmetry": "B2g", "area_percent_of_strongest": 4, "kinetic_energy_and_motion": "O 100%"}, {"frequency_cm-1": 338, "symmetry": "B1g", "area_percent_of_strongest": 2, "kinetic_energy_and_motion": "O 88%"}, {"frequency_cm-1": 381, "symmetry": "B3g", "area_percent_of_strongest": "<1", "kinetic_energy_and_motion": "O 92%"}, {"frequency_cm-1": 417, "symmetry": "B3g", "area_percent_of_strongest": "<1", "kinetic_energy_and_motion": "O 65%, Cu 25%"}, {"frequency_cm-1": 438, "symmetry": "Ag", "area_percent_of_strongest": 10, "kinetic_energy_and_motion": "O 86%"}, {"frequency_cm-1": 673, "symmetry": "B1g", "area_percent_of_strongest": "<1", "kinetic_energy_and_motion": "O 64%, V 36%; stretches V–O"}, {"frequency_cm-1": 753, "symmetry": "Ag", "area_percent_of_strongest": 2, "kinetic_energy_and_motion": "O 72%, V 28%; stretches V–O"}, {"frequency_cm-1": 822, "symmetry": "Ag", "area_percent_of_strongest": 100, "kinetic_energy_and_motion": "O 96%; stretches V–O"}, {"frequency_cm-1": 832, "symmetry": "B3g", "area_percent_of_strongest": 1, "kinetic_energy_and_motion": "O 69%, V 31%; stretches V–O"}], "optical_modes_by_where_symmetry_allows_them": {"Raman": "6Ag + 5B1g + 2B2g + 5B3g", "infrared": "6B1u + 7B2u + 5B3u", "neither Raman nor infrared": "3Au"}, "mean_electronic_permittivity": 5.83}, "structure": {"cell": {"a": 5.982, "b": 8.996, "c": 6.492}, "sites": [["Cu", "4c", 0, 0.3075, 0.25], ["Cd", "4a", 0, 0, 0], ["V", "4c", 0, 0.6344, 0.25], ["O", "8f", 0, 0.2585, 0.5323], ["O", "8g", 0.2333, 0.5174, 0.25]], "relaxed_in": "r²SCAN", "starting_structure": "a measured one from the Crystallography Open Database"}, "ground_state": {"method": "r²SCAN", "program": "dft", "energy_above_hull_meV_per_atom": 27, "magnetic_order": "none"}, "notes_on_the_results": {"notes": ["In the vibration at 822 cm⁻¹, with the largest move of an atom taken as 0.1 Å, the first-order changes of length include +0.04 to +0.11 Å for V–O (1.71 to 1.75 Å long, and changing most at 1.71), −0.07 Å for Cu–O (1.88 Å long), −0.06 to −0.03 Å for Cd–O (2.28 to 2.34 Å long, and changing most at 2.34) and −0.02 to +0.01 Å for V–Cu (2.94 to 3.37 Å long, and changing most at 2.94).", "For the three strongest lines, the sites with at least 15% of the kinetic energy are: O1 (77%) and O2 (19%) in the Ag line at 822 cm⁻¹; Cu (99%) in the Ag line at 76 cm⁻¹; Cu (95%) in the B1g line at 53 cm⁻¹. An element's sites are numbered in the structure's order.", "With a least direct gap of only 1.27 eV in r²SCAN, the Raman strengths are rough, and in our test a gap of 1.2 eV gave ZnO the wrong strongest line. They grow fast as a gap narrows, so any error in the gap shows in them, and a laser of 2.33 eV that is near the real gap, or above it, gives other strengths, by resonance.", "A separate calculation of its harmonic spectrum, by frozen waves, found no imaginary mode at its own wavevectors."]}, "run_times": {"this_property": ["r²SCAN DFPT Γ-point phonons, permittivity and Born charges with their ground state (14 atoms, 144 k-points, further k-points of its own for the field's response): 5.1 min on 4 vCPUs (Intel Xeon Platinum 8488C).", "r²SCAN DFPT Raman tensors and χ⁽²⁾ with their ground state (14 atoms, 100 k-points, further k-points of its own for the field's response): 2.2 min on 16 vCPUs (Intel Xeon).", "Together these used 56 vCPU-minutes."]}}